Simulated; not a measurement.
{"formula": "Sc3NbSn2C2", "space_group": "P3m1", "property": "orbital make-up of the electronic states", "method": {"name": "r²SCAN, with Löwdin's projections of the states", "program": "our DFT code", "known_error": "In our tests on 61 crystals, our DFT code and VASP agreed within 0.05 eV on a centre and 1 point on a share nine times in ten, but another choice of orbitals often changes a share by 10 to 60% of itself, and typically moves a centre by 0.1 eV, or by 0.3 for an early metal's d and 0.7 for a metal's p."}, "notes": ["Our DFT code projects the states on free atoms' orbitals, made orthogonal by Löwdin's method, and our own script averages over energy, so counts and shares are approximate.", "A shell's centre is the mean energy of the middle 80% of its filled states, over all its element's atoms, and its marks are the means around their 10% and 90% points. Its count includes its share of the bonds, so a formally empty shell has one too.", "Energies are from the Fermi level, and states are counted down to −17 eV. A shell may have gaps between its marks, so its centre is a mean and needn't be a level. Weight in a distant band can pull a mark far out, and the centre too.", "Densities of states are of both spins, and are converged to about 5%, except beside narrow peaks and in dips. Those at the Fermi level are averaged over about 0.1 eV, so beside a steep edge they take in its tail.", "The rest of the states lies in shells that aren't named, such as most elements' outer s, or in no orbital, as between the atoms. Most metals' empty p shells aren't projected on, so their neighbours' counts and shares take in part of that weight.", "The d shell of Sc is wide enough to take in part of the neighbours' states, so its weight in the filled states and at the Fermi level can be too high.", "These states are calculated without spin–orbit coupling, which would split Sn 5p."], "structure": {"cell": {"a": 3.32, "c": 14.589}, "sites": [["Sc", "1a", 0, 0, 0], ["Sc", "1a", 0, 0, 0.34], ["Sc", "1b", "1/3", "2/3", 0.5062], ["Nb", "1b", "1/3", "2/3", 0.836], ["Sn", "1a", 0, 0, 0.6785], ["Sn", "1b", "1/3", "2/3", 0.1688], ["C", "1c", "2/3", "1/3", 0.4239], ["C", "1c", "2/3", "1/3", 0.9139]], "relaxed_in": "r²SCAN", "starting_structure": "a calculated one from the Open Quantum Materials Database"}, "values": {"filled_shells": {"Sc 3d": {"electrons_per_atom": 1.8, "centre_eV": -2.4, "lower_mark_eV": null, "upper_mark_eV": -0.6}, "Nb 4d": {"electrons_per_atom": 4.0, "centre_eV": -3.08, "lower_mark_eV": null, "upper_mark_eV": -0.7}, "Sn 5s": {"electrons_per_atom": 1.5, "centre_eV": -7.4, "lower_mark_eV": -9.8, "upper_mark_eV": -3.2}, "Sn 5p": {"electrons_per_atom": 2.8, "centre_eV": -2.87, "lower_mark_eV": null, "upper_mark_eV": -1.1}, "C 2p": {"electrons_per_atom": 3.4, "centre_eV": -2.87, "lower_mark_eV": -4.5, "upper_mark_eV": -1.5}}, "states_at_the_fermi_level_per_eV_per_atom": 0.59, "mean_states_per_eV_per_atom_in_ranges_from_the_fermi_level": {"−1.5 to 0 eV": 0.35, "−0.3 to 0 eV": 0.35, "0 to 0.3 eV": 0.52, "0 to 1.5 eV": 0.49}, "shares_at_the_fermi_level_percent": {"Sc 3d": 54, "Nb 4d": 23, "Sn 5p": 14, "C 2p": 3, "Sn 5s": 2, "the rest": 5}, "states_at_the_fermi_level_per_eV_per_atom_of_its_element": {"Sc 3d": 0.84, "Nb 4d": 1.06, "Sn 5s": 0.039, "Sn 5p": 0.32, "C 2p": 0.079}}, "ground_state": {"method": "r²SCAN", "program": "our DFT code", "energy_above_hull_meV_per_atom": 37, "magnetic_order": "none"}, "notes_on_the_results": {"notes": ["Part of Sc 3d lies far down, among the s bands, which pull its lower mark down to −7.3 eV, so that isn't given as a value.", "Part of Nb 4d lies far down, among the s bands, which pull its lower mark down to −7.5 eV, so that isn't given as a value.", "Part of Sn 5p lies far down, among the s bands, which pull its lower mark down to −7.0 eV, so that isn't given as a value.", "Within 1.5 eV of the Fermi level the density of states, per eV and atom and averaged over about 0.1 eV, is highest (1.13) at the lower end of that range. Within 1.5 eV of the Fermi level it is lowest (0.18) at −0.60 eV."]}, "run_times": {"this_property": ["Our DFT code, r²SCAN single point with density of states (8 atoms, 432 k-points, 2,645-point k-mesh for the density of states): 23 s on 16 vCPUs (AMD EPYC)."]}}